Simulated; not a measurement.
{"material": "amorphous SiO₂/largely crystalline HfO₂ with an oxide layer of 75% Nb and 25% Ga", "family": "dipole layers between amorphous silica and largely crystalline hafnia", "design": {"dopant": "Ga", "codopant": "Nb", "share": 75}, "added_cations_1e14_per_cm2": {"Ga": 1.81, "Nb": 5.44}, "method": "Learned potentials made this structure. NEP89 quenched the two films, and PET-MAD relaxed them, and then, with every mass set to 25 u, melted the middle of the stack at 5000 K, held it at 3200 K for 4.5 ps, cooled it to 1400 K in 9 ps and then to 100 K, and relaxed it. r²SCAN at 500 eV (PAW, Γ point, dipole correction) then relaxed it for up to 12 steps, towards 0.12 eV/Å. Atoms tagged 0 stayed where the potentials put them, and those tagged 2 moved as one body. The undoped stacks' and crystalline oxides' values were calculated beforehand in the DFT code, with the same PAW files. A threshold shift is the vacuum step of a blank, which is the same stack with a layer of HfO₂, less this stack's.", "check_against_measurements": "This method missed its check: for six elements, differences between mean shifts were 0.32 V off, where 0.25 was allowed and predicting no change gives 0.44. That supports a large change's direction, and not its size. The other quantities are unchecked. No measured shift was compared for Ga. No measured shift was compared for Nb.", "limits": "There is no silicon channel, gate metal or fixed charge, and the layer was put at the interface by hand. The potentials have no explicit long-range electrostatics. PET-MAD's energies favour large dipoles more than r²SCAN's do, so it probably exaggerates differences between layers. The slab's free faces can set its gap. The melt's height is fixed by an assumed volume for each oxide, which the added thickness mostly repeats.", "note": "This is one small glass. Its step scatters from glass to glass by 0.6 to 1.2 V, depending on the layer, so only the mean of many is a prediction. A state's shares are as the DFT code divides it among the atoms, and another division would give other shares.", "zero_of_the_shifts": "The blank only adds HfO₂ to HfO₂, which should shift nothing, yet its vacuum step lies 0.26 ± 0.05 V from that of the stack with no layer, for an unknown cause. So the zero of these shifts is unsure by about that much, and those from the blank were mostly more negative than the measured ones. This layer's mean shift is negative from the blank and positive from the stack with no layer, so the calculation doesn't show which way it moves a threshold.", "threshold_shift_of_all_cells_V": {"mean": -0.053, "standard_error": 0.064, "cells": 125, "mean_from_the_stack_with_no_layer": 0.201}, "r2SCAN": {"vacuum_step_hafnia_less_silica_eV": -1.168, "slab_gap_eV": 3.135, "highest_filled_state_shares": {"O": 0.95, "Si": 0.0, "Hf": 0.04, "Nb": 0.01, "Ga": 0.0}, "lowest_empty_state_shares": {"O": 0.3, "Si": 0.0, "Hf": 0.01, "Nb": 0.68, "Ga": 0.0}, "threshold_shift_V": -0.227, "largest_force_left_eV_per_angstrom": 0.082, "dopants": {"Ga": {"effective_coordination_number": 3.93, "oxygen_bond_angstrom": 1.842, "share_of_its_oxygens_on_Si": 0.25, "share_of_its_oxygens_on_Hf": 0.25}, "Nb": {"effective_coordination_number": 4.6, "oxygen_bond_angstrom": 1.902, "share_of_its_oxygens_on_Si": 0.19, "share_of_its_oxygens_on_Hf": 0.5}}, "Si_O_Si_bridges": 43, "oxygens_on_one_Si": 10, "O_O_bonds": 0}, "structure_from_the_learned_potentials": {"cell_angstrom": [10.5, 10.5, 30.0], "elements": "O O Si O Si O O O O O Si Si O O O O O O O Si O O Si O O O O O Si O O O O Si O Si O Si O O Si O O O Si O O O Si O Si Si Si Si Si O O O O O O O O O Si Si Si Si O Si O Si O O O Hf O O O O O O O Hf Hf O O O O O Hf Hf O O O O O O Hf Hf O O Hf O Hf O O Hf Hf O Hf Hf O O Hf O Hf O O Hf O O O O O O Hf O Hf O O Hf O O O Hf O Hf Hf O O Hf Hf O O O Nb O O O Nb O Nb Ga O O O O O Ga Nb Nb O O O O O O O Nb", "tags": "11101100100001111100010011001010101110101001101101000000001100000111111121221212111222211121221111211111122112211222122221212222112211121122211211111111111111111111111111", "positions_angstrom": [[0.675, 2.612, 11.38], [10.221, 4.715, 9.696], [2.507, 0.271, 9.598], [2.556, 7.418, 8.913], [10.052, 1.837, 12.188], [5.318, 2.892, 12.448], [2.048, 0.667, 8.086], [3.734, 3.728, 6.152], [1.401, 9.642, 10.026], [0.396, 8.59, 7.868], [4.088, 7.032, 8.563], [5.14, 9.681, 7.033], [4.251, 5.845, 7.475], [5.505, 0.601, 18.701], [4.372, 8.132, 11.901], [7.275, 7.119, 17.232], [0.287, 7.291, 10.146], [3.255, 3.259, 17.292], [7.866, 5.01, 7.763], [4.957, 4.532, 6.837], [5.914, 10.472, 8.235], [8.281, 10.454, 9.409], [1.022, 4.642, 8.726], [4.654, 8.32, 7.773], [6.456, 1.54, 10.529], [6.272, 9.052, 10.412], [7.579, 8.41, 8.064], [7.849, 2.363, 8.503], [9.472, 3.617, 17.195], [9.134, 9.117, 5.992], [0.419, 9.106, 18.586], [1.551, 3.405, 7.814], [9.575, 2.715, 13.459], [1.189, 8.236, 9.216], [7.331, 1.192, 13.002], [10.278, 5.916, 10.785], [7.605, 4.324, 12.854], [7.139, 3.821, 8.583], [2.812, 3.359, 12.308], [9.204, 5.132, 5.62], [2.12, 3.064, 10.911], [6.347, 9.361, 5.958], [3.873, 10.435, 6.36], [2.162, 4.391, 9.931], [4.908, 6.639, 11.517], [7.524, 7.031, 5.877], [6.462, 6.431, 11.79], [2.736, 1.709, 10.279], [2.306, 0.413, 6.502], [3.87, 9.959, 9.95], [7.704, 5.474, 6.215], [7.001, 9.549, 9.058], [0.225, 5.644, 6.008], [2.143, 3.384, 6.272], [7.676, 8.526, 6.438], [5.615, 3.677, 8.054], [6.231, 4.824, 5.808], [2.024, 1.841, 5.769], [4.752, 6.498, 9.909], [8.976, 1.805, 10.998], [0.423, 7.21, 5.552], [0.58, 5.734, 7.602], [1.295, 9.807, 5.837], [1.266, 4.502, 5.443], [0.193, 8.676, 6.277], [4.162, 3.937, 12.911], [7.479, 5.209, 11.509], [7.934, 1.46, 9.862], [7.162, 4.332, 10.166], [6.019, 1.487, 12.082], [5.032, 0.194, 12.209], [4.871, 9.488, 11.133], [9.143, 6.97, 22.722], [9.219, 2.186, 17.971], [7.393, 9.722, 24.496], [5.646, 8.434, 24.116], [1.87, 5.244, 18.842], [2.148, 4.45, 22.532], [9.287, 8.615, 15.42], [3.897, 2.04, 24.554], [1.394, 7.123, 17.221], [3.713, 8.688, 16.7], [6.464, 1.962, 15.28], [9.15, 3.191, 24.12], [0.395, 0.606, 23.022], [5.651, 4.442, 22.535], [0.399, 2.04, 24.549], [8.552, 3.614, 15.752], [0.041, 0.4, 20.674], [5.982, 3.884, 17.056], [9.144, 8.434, 24.114], [9.258, 9.156, 20.4], [3.891, 9.724, 24.49], [7.395, 7.282, 24.542], [3.834, 5.17, 20.905], [7.72, 3.336, 20.302], [7.344, 5.803, 20.892], [8.251, 9.246, 18.558], [7.395, 5.851, 23.016], [9.114, 4.901, 20.283], [7.626, 0.544, 20.79], [1.881, 5.669, 14.895], [5.865, 9.989, 20.384], [4.906, 2.836, 19.754], [1.964, 9.799, 20.347], [3.892, 7.284, 24.542], [3.895, 4.479, 24.488], [2.003, 4.11, 20.489], [9.068, 1.897, 19.929], [0.391, 9.725, 24.486], [3.894, 5.853, 23.016], [4.803, 2.762, 15.938], [10.413, 3.279, 20.388], [7.399, 2.038, 24.557], [3.896, 0.606, 23.028], [0.397, 4.481, 24.483], [2.171, 4.995, 16.851], [5.649, 9.692, 22.537], [2.146, 6.972, 22.718], [5.65, 3.188, 24.122], [2.148, 1.72, 22.734], [2.618, 10.472, 18.446], [5.645, 6.966, 22.726], [0.533, 8.35, 20.967], [2.143, 9.696, 22.532], [9.148, 4.445, 22.532], [2.148, 3.192, 24.118], [5.648, 1.717, 22.741], [3.677, 1.768, 18.673], [0.484, 3.92, 16.727], [9.146, 1.721, 22.736], [7.397, 0.603, 23.029], [9.242, 7.042, 19.581], [0.509, 5.651, 20.905], [2.598, 8.117, 19.447], [2.144, 8.436, 24.111], [5.839, 5.764, 18.884], [5.691, 4.422, 20.412], [0.394, 5.855, 23.01], [7.4, 4.478, 24.49], [9.139, 9.696, 22.535], [7.158, 7.278, 19.285], [0.89, 7.048, 19.367], [0.396, 7.285, 24.538], [8.816, 6.108, 11.347], [10.428, 0.38, 12.896], [5.832, 5.716, 16.834], [7.295, 8.518, 20.858], [4.053, 3.836, 14.506], [1.304, 9.945, 15.761], [1.903, 8.968, 17.333], [0.734, 8.245, 13.582], [5.125, 9.815, 17.26], [8.111, 8.745, 16.793], [6.519, 5.757, 15.091], [9.54, 5.994, 14.47], [4.247, 0.929, 16.59], [3.9, 0.096, 20.858], [6.568, 9.599, 16.19], [8.028, 5.008, 14.49], [8.171, 1.916, 14.561], [10.448, 9.747, 14.505], [9.17, 0.617, 15.32], [5.537, 8.622, 18.884], [0.758, 5.602, 12.063], [4.045, 5.918, 16.645], [2.255, 2.274, 19.909], [9.037, 4.772, 18.257], [4.195, 5.468, 12.371], [0.659, 6.363, 13.779]]}, "structure_after_r2SCAN": {"cell_angstrom": [10.5, 10.5, 30.0], "elements": "O O Si O Si O O O O O Si Si O O O O O O O Si O O Si O O O O O Si O O O O Si O Si O Si O O Si O O O Si O O O Si O Si Si Si Si Si O O O O O O O O O Si Si Si Si O Si O Si O O O Hf O O O O O O O Hf Hf O O O O O Hf Hf O O O O O O Hf Hf O O Hf O Hf O O Hf Hf O Hf Hf O O Hf O Hf O O Hf O O O O O O Hf O Hf O O Hf O O O Hf O Hf Hf O O Hf Hf O O O Nb O O O Nb O Nb Ga O O O O O Ga Nb Nb O O O O O O O Nb", "tags": "11101100100001111100010011001010101110101001101101000000001100000111111121221212111222211121221111211111122112211222122221212222112211121122211211111111111111111111111111", "positions_angstrom": [[0.585, 2.779, 11.369], [10.238, 4.746, 9.714], [2.477, 0.298, 9.612], [2.556, 7.418, 8.913], [9.943, 2.071, 12.212], [5.208, 2.965, 12.384], [2.048, 0.667, 8.086], [3.734, 3.728, 6.152], [1.411, 9.634, 10.032], [0.396, 8.59, 7.868], [4.088, 7.032, 8.563], [5.14, 9.681, 7.033], [4.251, 5.845, 7.475], [5.186, 1.258, 18.832], [4.351, 8.19, 11.869], [6.946, 7.785, 17.343], [0.222, 7.321, 10.114], [3.054, 3.892, 17.35], [7.866, 5.01, 7.763], [4.957, 4.532, 6.837], [5.914, 10.472, 8.235], [8.26, 10.474, 9.449], [1.022, 4.642, 8.726], [4.654, 8.32, 7.773], [6.414, 1.559, 10.544], [6.257, 9.081, 10.412], [7.579, 8.41, 8.064], [7.849, 2.363, 8.503], [9.229, 4.194, 17.289], [9.134, 9.117, 5.992], [0.113, 9.748, 18.658], [1.551, 3.405, 7.814], [9.465, 3.039, 13.404], [1.189, 8.236, 9.216], [7.229, 1.419, 13.088], [10.285, 5.945, 10.813], [7.366, 4.492, 13.015], [7.139, 3.821, 8.583], [2.734, 3.424, 12.339], [9.204, 5.132, 5.62], [2.065, 3.12, 10.934], [6.347, 9.361, 5.958], [3.873, 10.435, 6.36], [2.17, 4.424, 9.923], [4.923, 6.718, 11.478], [7.524, 7.031, 5.877], [6.48, 6.528, 11.752], [2.618, 1.727, 10.326], [2.306, 0.413, 6.502], [3.874, 10.046, 9.95], [7.704, 5.474, 6.215], [7.001, 9.549, 9.058], [0.225, 5.644, 6.008], [2.143, 3.384, 6.272], [7.676, 8.526, 6.438], [5.615, 3.677, 8.054], [6.231, 4.824, 5.808], [2.024, 1.841, 5.769], [4.808, 6.541, 9.877], [8.893, 1.927, 11.009], [0.423, 7.21, 5.552], [0.58, 5.734, 7.602], [1.295, 9.807, 5.837], [1.266, 4.502, 5.443], [0.193, 8.676, 6.277], [4.098, 4.046, 12.865], [7.427, 5.228, 11.548], [7.892, 1.482, 9.879], [7.142, 4.339, 10.191], [5.954, 1.57, 12.098], [5.031, 0.229, 12.233], [4.865, 9.553, 11.129], [8.783, 7.676, 22.834], [8.944, 2.789, 18.091], [7.033, 10.428, 24.607], [5.286, 9.139, 24.228], [1.574, 5.902, 18.966], [1.787, 5.156, 22.644], [9.022, 9.071, 15.573], [3.537, 2.746, 24.666], [1.12, 7.742, 17.322], [3.46, 9.304, 16.865], [6.305, 2.521, 15.289], [8.789, 3.897, 24.232], [0.034, 1.312, 23.133], [5.291, 5.147, 22.647], [0.039, 2.746, 24.661], [8.405, 4.105, 15.796], [-0.31, 1.07, 20.779], [5.814, 4.499, 17.141], [8.784, 9.14, 24.226], [8.908, 9.812, 20.539], [3.53, 10.43, 24.602], [7.034, 7.988, 24.654], [3.486, 5.863, 21.012], [7.387, 4.017, 20.374], [6.99, 6.482, 20.998], [7.923, 9.916, 18.684], [7.035, 6.557, 23.127], [8.766, 5.569, 20.358], [7.268, 1.232, 20.917], [1.663, 6.077, 14.994], [5.521, 10.67, 20.518], [4.574, 3.508, 19.875], [1.612, 10.486, 20.446], [3.532, 7.99, 24.653], [3.535, 5.185, 24.599], [1.651, 4.778, 20.61], [8.726, 2.563, 20.044], [0.03, 10.431, 24.598], [3.533, 6.559, 23.127], [4.677, 3.315, 16.039], [10.064, 3.95, 20.512], [7.039, 2.744, 24.668], [3.535, 1.312, 23.14], [0.036, 5.186, 24.595], [1.931, 5.583, 16.998], [5.289, 10.398, 22.649], [1.786, 7.678, 22.83], [5.289, 3.894, 24.234], [1.788, 2.426, 22.845], [2.282, 11.141, 18.543], [5.284, 7.672, 22.837], [0.186, 9.021, 21.061], [1.782, 10.402, 22.644], [8.787, 5.151, 22.644], [1.788, 3.898, 24.23], [5.288, 2.423, 22.852], [3.362, 2.432, 18.777], [0.263, 4.489, 16.886], [8.786, 2.426, 22.848], [7.036, 1.309, 23.14], [8.896, 7.694, 19.666], [0.161, 6.328, 21.006], [2.259, 8.788, 19.568], [1.784, 9.142, 24.223], [5.524, 6.399, 18.944], [5.326, 5.115, 20.514], [0.034, 6.561, 23.122], [7.039, 5.184, 24.602], [8.779, 10.401, 22.647], [6.802, 7.946, 19.397], [0.555, 7.706, 19.461], [0.035, 7.99, 24.649], [8.827, 6.016, 11.418], [10.287, 0.648, 12.962], [5.608, 6.327, 16.883], [6.956, 9.186, 20.983], [4.007, 4.162, 14.452], [1.066, 10.451, 15.814], [1.636, 9.577, 17.459], [0.51, 8.577, 13.713], [4.864, 10.444, 17.388], [7.846, 9.392, 16.919], [6.358, 6.306, 15.154], [9.337, 6.376, 14.371], [4.01, 1.539, 16.694], [3.541, 0.789, 20.967], [6.312, 10.254, 16.318], [7.798, 5.443, 14.548], [8.013, 2.39, 14.556], [10.22, 10.108, 14.599], [8.975, 1.088, 15.36], [5.205, 9.289, 19.044], [0.779, 5.814, 12.109], [3.818, 6.489, 16.664], [1.917, 2.961, 19.974], [8.765, 5.383, 18.318], [4.17, 5.532, 12.244], [0.503, 6.69, 13.774]]}, "run_times": ["melt and quench of 2 cells with the learned potential PET-MAD, 64 runs (170 atoms): 2,083 to 6,668 s each on 4 vCPUs (AMD EPYC, Intel Xeon).", "r²SCAN relaxation, 128 runs (170 atoms): 102 to 1,479 s each on 16 vCPUs (AMD EPYC, Intel Xeon).", "HSE06 single point, 4 runs (170 atoms): 487 to 857 s each on 16 vCPUs (AMD EPYC, Intel Xeon)."]}